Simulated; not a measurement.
{"formula": "C16H24CoN6O12", "space_group": "P-1", "property": "band gap", "method": {"name": "HSE06, without phonons or spin–orbit coupling", "program": "dft", "known_error": "In our tests on 44 magnetic insulators of 3d metals, HSE06 missed the measured gap, mostly an edge of absorption, by 0.7 eV on average, and was usually too wide."}, "notes": ["The least direct gap is taken within one spin.", "Excitations within a partly filled d shell can absorb light far below this gap.", "Coordinates of k are in the reciprocal axes of the conventional cell.", "The remaining notes are on the crystal's structure and ground state.", "r²SCAN+rVV10 can choose the wrong magnetic order, or give one to a crystal that really has none."], "caution": "The crystal's structure or ground state is in some doubt; see the notes after the results.", "values": {"band_gap_eV": 3.82, "gap_type": "between opposite spins", "valence_top_at": "zone-boundary point k = (0, 0, 0.5)", "conduction_bottom_at": "Γ", "least_direct_gap_eV": 3.89, "least_direct_gap_at": "zone-boundary point k = (0, 0, 0.5)"}, "structure": {"cell": {"a": 6.742, "b": 8.709, "c": 9.162, "alpha": 86.03, "beta": 76.21, "gamma": 90.68}, "sites": [["N", "2i", 0.1722, 0.0039, 0.1589], ["N", "2i", 0.3233, 0.4585, 0.2161], ["N", "2i", 0.3673, 1, 0.3197], ["H", "2i", 0.019, 0.5228, 0.2692], ["H", "2i", 0.0997, 0.7479, 0.5442], ["H", "2i", 0.103, 0.4408, 0.0921], ["H", "2i", 0.1769, 0.6327, 0.1153], ["H", "2i", 0.2079, 0.1946, 0.7794], ["H", "2i", 0.2449, 0.2497, 0.9349], ["H", "2i", 0.2535, 0.504, 0.4435], ["H", "2i", 0.4032, 0.6499, 0.3194], ["H", "2i", 0.4434, 0.874, 0.1203], ["H", "2i", 0.4169, 0.6661, 0.8218], ["H", "2i", 0.4844, 0.9687, 0.3689], ["H", "2i", 0.484, 0.5261, 0.6384], ["Co", "1a", 0, 0, 0], ["C", "2i", 0.0877, 0.0928, 0.2735], ["C", "2i", 0.1062, 0.8367, 0.7315], ["C", "2i", 0.1449, 0.5166, 0.1702], ["C", "2i", 0.183, 0.1688, 0.5175], ["C", "2i", 0.2088, 0.0916, 0.3761], ["C", "2i", 0.3409, 0.9494, 0.1895], ["C", "2i", 0.3771, 0.5255, 0.3424], ["C", "2i", 0.4494, 0.3632, 0.1343], ["O", "2i", 0.03, 0.254, 0.5515], ["O", "2i", 0.1477, 0.1981, 0.8882], ["O", "2i", 0.181, 0.8595, 0.8398], ["O", "2i", 0.195, 0.7543, 0.6232], ["O", "2i", 0.3104, 0.1458, 0.5958], ["O", "2i", 0.4242, 0.3074, 0.0188]], "relaxed_in": "r²SCAN+rVV10", "starting_structure": "a measured one from the Crystallography Open Database"}, "ground_state": {"method": "r²SCAN+rVV10", "program": "dft", "energy_above_hull_meV_per_atom": 147, "band_gap_eV": 2.01, "magnetic_order": "ferromagnetic", "kind_of_order_is_decided_in_this_method": false}, "notes_on_the_results": {"notes": ["The valence top is in the minority spin, and the conduction bottom in the other.", "The remaining notes are on the crystal's structure and ground state.", "Its volume ends 9% smaller than in the measured structure from which it began. The calculation leaves out thermal and zero-point expansion.", "The magnetic order is undecided, since the lowest states are too close to rank with confidence."]}, "run_times": {"this_property": ["HSE06 single point with band energies (59 atoms, 18 k-points, bands at 8 k-points, spin-polarised): 1.9 min on 32 vCPUs (Intel Xeon)."]}}